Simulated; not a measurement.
{"title": "Selective deposition: a molecule's loss from a full layer of SiMe₂(NMe₂)₂ [bis(dimethylamino)dimethylsilane] on amorphous TiO₂ with 4.1 OH per nm², by H₂ [hydrogen]", "notation": "A star marks what is bound to the surface. Where an atom or a bond is called the face's, it may be the layer's.", "scope": "Only a few sorts of loss were searched, and “the by-product” is whatever leaves the layer. No other isomer of what leaves was searched.", "series": [{"series": "Selective deposition: a molecule's loss from a layer of SiMe₂(NMe₂)₂ [bis(dimethylamino)dimethylsilane] on each surface, by H₂ [hydrogen]", "what_changes": "the surface"}, {"series": "Selective deposition: a molecule's loss from a layer of each inhibitor on amorphous TiO₂ with 4.1 OH per nm², by H₂ [hydrogen]", "what_changes": "the inhibitor"}, {"series": "Selective deposition: a molecule's loss from a layer of SiMe₂(NMe₂)₂ [bis(dimethylamino)dimethylsilane] on amorphous TiO₂ with 4.1 OH per nm², by each co-reactant", "what_changes": "the co-reactant"}], "method": {"slab": "The slab is a free film of fixed area, which a learned potential quenched from the melt and r²SCAN+rVV10 relaxed. Its lower part is held, and its back is bare. r²SCAN+rVV10 chose the places of three split water molecules on top, and found none of the potential's annealed forms lower. It carries a layer of SiC₄H₁₂N from SiMe₂(NMe₂)₂, held by Si–O and N–Ti bonds, in place of some of the face's H (SiMe₂(NMe₂)₂ + H* → SiC₄H₁₂N* + C₂H₇N), with 3 in the cell, or 2.0 per nm². Learned potentials proposed that packing, and it's full by our own criterion. For each sort of loss up to three molecules were tried, from the half that the potential finds better held (or the nearest pairs, for a disulfide), and the easiest is given. A weaker one may go sooner, and the last ones later. For this record DFT relaxed all but the 47 held atoms of the slab's 168 (Ti₃₆Si₃C₁₂H₃₉N₃O₇₅), in a periodic cell of 13.00 by 13.00 Å at 120° (1.46 nm²) that is 30 Å high.", "dft": "Plane-wave PAW DFT, with a cutoff of 540 eV (around which the plane waves fade out), the Γ point alone, Gaussian smearing of 0.01 eV and a dipole correction. Each gas is one molecule in a box, at the same cutoff. Structures were converged on r²SCAN+rVV10's own forces, to 0.03 eV/Å unless a doubt says otherwise, by our optimiser, in which a learned potential only chooses the next point. Each energy is then a single point with a search for lower electronic states, magnetic ones included. The values in HSE06-D3(BJ), optB88-vdW and rev-vdW-DF2 are such single points on r²SCAN+rVV10's structures, and not those methods' own minima or saddles. ωB97M-V was run only where r²SCAN+rVV10 gives the slab a gap of over 1.2 eV in all the states concerned.", "search_for_poses": "The bound state is the lowest unreacted one that the searches for reactions met, so only places near the reacting sites were tried.", "search_for_reactions": "The sorts of reaction were chosen by rule, from the molecule's groups and the face's sites. Each was searched with the potential PET-MAD (PET-MAD-S 1.6, learned from r²SCAN without spin), with D3(BJ) added, from many docked starts at a few sites of each kind, by climbing from half-made bonds and by driving them. DFT followed the likeliest paths of the likeliest sorts, going by their tops and by how firmly their products are held. A product is its own path's, and a lower one may lie at another site. A saddle has a negative curvature in DFT, and was followed down on both sides. No barrier was searched for between the gas, the bound state and a path's own start. A lower path, or another reaction altogether, may exist.", "warnings": "The optimiser's points go through the program's interface for dynamics, which can warn of a trajectory's energy whenever the search jumps to an unrelated structure. A real change of electronic state at a given structure shows against its single point, and is then listed as a doubt.", "states": "All of these are r²SCAN+rVV10's, unless a key names another method. An atom's number is its place in the cell, and a bonded neighbour is any atom within about 1.3 times the sum of the covalent radii, which at a saddle can be a mere contact. Energies count from the surface before the step, with any arriving gas far away. An imaginary wavenumber is from DFT's curvature along a direction that the optimiser's model gave, so its size is a lower limit. A slab's gap and edges are those of the whole thin slab at its k-points, surface states and underside included, so they aren't the material's own. Where a molecule has no bound empty level, its LUMO is a state of its box. The dipole is the whole cell's, and is positive where its positive end is on top. Lists of vibrations hold the other atoms still, and so can give a smaller imaginary one. Positions are those of the molecule and the atoms that hold it, with the vacuum along +z."}, "known_errors": ["This method's transition states missed our check against measurements: r²SCAN+rVV10 put 18 of 19, mostly of small molecules on silicon and metals, lower against the gas than experiments do, and was off by 0.38 eV on average (76% of their mean size, or 3.7 decades in a rate at 250 °C), and rev-vdW-DF2 by 0.30 eV (59%). A second check judged r²SCAN+rVV10's mean errors by pass marks that we fixed beforehand. Its measurements are mostly of small molecules, and its desorptions mostly of weakly bound ones, near 200 K. The 55 free-energy barriers to desorption from metals were 22% off, mostly too high, which passes, but is no better than guessing one value for all (rev-vdW-DF2 was 30% off, mostly too low, and misses). Without Au and Ag r²SCAN+rVV10's error is 32%, which would miss. The 31 on bare oxides and graphite were 18% off, which passes (rev-vdW-DF2 was 29% off, and misses). The 20 prefactors of desorption were 1.5 decades off, mostly too high, which only just passes, but is no better than guessing one value for all. The 16 free-energy barriers to a first reaction on metals were 26% off, mostly too low, which misses (rev-vdW-DF2 was 26% off, mostly too low, and misses). The 14 free-energy barriers to a layer's decomposition on metals were 51% off, mostly too high, which misses, and is no better than guessing one value for all (rev-vdW-DF2 was 50% off, and misses). The worst was four times too high, in a perfect layer that left its fragments no free site, and 3 more layers gave no value. The 10 chances that a precursor reacts at a collision were 4.2 decades off, too high in 8, which misses, and is no better than guessing one value for all (rev-vdW-DF2 was 4.0 decades off, too high in 8, and misses). About half of those references are our estimates from the dose that saturates a face, whereas the calculation is for its best site. The 12 chances that H₂ or CH₄ reacts at a collision with a metal were 1.6 decades off, too high in 12, which passes (rev-vdW-DF2 was 1.0 decades off, too high in 10, and passes). The 43 full layers' densities were 27% off, which misses. On metals the outcome was right for 42 of 43 molecules that react on heating, and 18 of 27 that leave whole, which misses. Another 5 of its slowest cases hadn't ended. No rate was checked for a precursor of Mo, Ru or Hf, on a native oxide, or for any precursor on a layer.", "Outside the rates, energies are electronic ones, extrapolated to no smearing, with no zero-point, thermal or entropy terms and no spin–orbit coupling. They hold for this slab and coverage, and the slab's size wasn't varied for this case.", "The layer is one small, perfect patch, and its neighbours' rearranging adds noise to every energy. A molecule beside a gap, a step or an earlier loss may go much sooner. One that has made further bonds to the face or to its neighbours, which this layer leaves out, may go much later.", "These are calculated steps on ideal slabs, and no forecast of whether or where a film grows, even where the methods agree. A rule that we built on such steps called 22 of 50 published cases of selective deposition rightly (44%), where always saying “no selectivity” gets 25."], "doubts": ["Some of these results are doubtful; see the notes after them."], "binding": {"value": {"quantity": "adsorption energy, which is negative where it binds. With its sign turned it's the barrier to desorption, if none lies in the way of adsorption", "eV": {"r²SCAN+rVV10": -0.08, "HSE06-D3(BJ)": -0.09, "optB88-vdW": -0.09, "rev-vdW-DF2": -0.04}, "agreement": "The slab's 4 methods with dispersion agree on the sign, and span 0.05 eV, about a value near zero."}, "held_by": "no bond or hydrogen bond, going by distances", "shortest_distances_Å": {"its H to the face's Ti": 3.09}, "states": {"the surface alone": {"bonded_neighbours_Å": {"O8": "Ti19 1.80, Ti25 1.87", "Ti82": "O93 1.78, O92 1.80, O86 1.91, O42 2.02, O83 2.07"}, "bader_charges_e": {"O8": -1.13, "Ti82": 2.27}, "gap_eV": {"r²SCAN+rVV10": 1.35, "HSE06-D3(BJ)": 2.44}, "band_edges_from_the_vacuum_eV": {"r²SCAN+rVV10": {"highest_filled": -5.0, "lowest_empty": -3.65}, "HSE06-D3(BJ)": {"highest_filled": -5.66, "lowest_empty": -3.22}}, "dipole_e_Å": 1.06}, "the free molecule": {"bonded_neighbours_Å": {"H169": "H170 0.74", "H170": "H169 0.74"}, "bader_charges_e": {"H169": 0.0, "H170": 0.0}, "homo_lumo_gap_eV": {"r²SCAN+rVV10": 10.91, "HSE06-D3(BJ)": 11.49}}, "the bound molecule": {"bonded_neighbours_Å": {"O8": "Ti19 1.80, Ti25 1.87", "Ti82": "O93 1.78, O92 1.80, O86 1.91, O42 2.03, O83 2.06", "H169": "H170 0.74", "H170": "H169 0.74"}, "bader_charges_e": {"O8": -1.13, "Ti82": 2.28, "H169": 0.0, "H170": 0.0, "sum over the atoms from the gas": 0.0}, "gap_eV": {"r²SCAN+rVV10": 1.36, "HSE06-D3(BJ)": 2.45}, "dipole_e_Å": 1.07}}, "vibrations": {"method": "r²SCAN+rVV10, harmonic, with imaginary wavenumbers written as negative", "moving_atoms": "H2", "zero_point_energy_less_the_reactants_eV": 0.08, "wavenumbers_per_cm": [4375, 366, 326, 275, 209, 151]}, "positions_Å": "O8 -0.26 12.00 13.45; Ti19 0.95 13.08 12.65; Ti25 -0.74 10.37 12.67; O42 1.86 13.85 14.10; Ti82 0.95 15.42 15.02; O83 -0.19 15.15 13.32; O86 1.62 14.44 16.52; O92 -0.62 16.01 15.67; O93 2.01 16.85 14.98; H169 -1.29 13.06 15.43; H170 -1.16 13.41 16.08"}, "reactions": [{"sort": "the group's replacement by the co-reactant", "equation": "C₄H₁₂NOSi* + H₂ → C₄H₁₃NOSi + H*", "reacting_bonds": {"where_the_path's_search_began": "at a Ti atom bonded to one N and five O, for the first molecule that was tried", "bonds_to_form": ["H170–O113", "H169–Ti100"], "bonds_to_break": ["H169–H170"], "bonds_free_to_break_or_stay": ["N143–Ti100", "O113–Ti100"]}, "outcome": "One saddle was found on the path.", "values": [{"quantity": "barrier, from the bound molecule to the highest saddle", "eV": {"r²SCAN+rVV10": 1.71, "HSE06-D3(BJ)": 1.74, "optB88-vdW": 1.82, "rev-vdW-DF2": 1.73}, "agreement": "The slab's 4 methods with dispersion span 0.11 eV, or 6% of r²SCAN+rVV10's value."}, {"quantity": "energy of the highest saddle, from the reactants apart", "eV": {"r²SCAN+rVV10": 1.64, "HSE06-D3(BJ)": 1.65, "optB88-vdW": 1.73, "rev-vdW-DF2": 1.68}, "agreement": "The slab's 4 methods with dispersion agree on the sign, and span 0.09 eV, or 5% of r²SCAN+rVV10's value."}, {"quantity": "reaction energy with all the products on the surface, from the reactants apart", "eV": {"r²SCAN+rVV10": 1.5, "HSE06-D3(BJ)": 1.42, "optB88-vdW": 1.58, "rev-vdW-DF2": 1.56}, "agreement": "The slab's 4 methods with dispersion agree on the sign, and span 0.16 eV, or 11% of r²SCAN+rVV10's value."}, {"quantity": "reaction energy with the by-product in the gas, from the reactants apart", "eV": {"r²SCAN+rVV10": 2.57, "HSE06-D3(BJ)": 2.53, "optB88-vdW": 2.75, "rev-vdW-DF2": 2.41}, "agreement": "The slab's 4 methods with dispersion agree on the sign, and span 0.34 eV, or 13% of r²SCAN+rVV10's value."}, {"quantity": "desorption energy of the by-product, which includes the surface's relaxation afterwards, with no barrier searched for", "eV": {"r²SCAN+rVV10": 1.08, "HSE06-D3(BJ)": 1.12, "optB88-vdW": 1.17, "rev-vdW-DF2": 0.85}, "agreement": "The slab's 4 methods with dispersion agree on the sign, and span 0.32 eV, or 30% of r²SCAN+rVV10's value."}], "states": [{"state": "the path's start", "is": "a minimum", "energy_eV": -0.08, "lengths_Å": {"H170–O113": 4.51, "H169–Ti100": 4.97, "H169–H170": 0.74, "N143–Ti100": 2.46, "O113–Ti100": 1.84}, "bonded_neighbours_Å": {"Ti100": "O11 1.83, O113 1.84, O89 1.90, O71 1.93, O50 2.18, N143 2.46", "O113": "Si133 1.65, Ti100 1.84", "N143": "C144 1.47, C142 1.47, Si133 1.79, Ti100 2.46", "H169": "H170 0.74", "H170": "H169 0.74"}, "bader_charges_e": {"Ti100": 2.33, "O113": -1.39, "N143": -1.5, "H169": 0.0, "H170": 0.0, "sum over the atoms from the gas": 0.0}, "gap_eV": {"r²SCAN+rVV10": 1.36, "HSE06-D3(BJ)": 2.45}, "dipole_e_Å": 1.07}, {"state": "the saddle", "is": "a saddle", "energy_eV": 1.64, "lengths_Å": {"H170–O113": 1.12, "H169–Ti100": 1.83, "H169–H170": 1.09, "N143–Ti100": 2.56, "O113–Ti100": 2.18}, "angles_deg": {"H169–H170–O113": 148, "Ti100–O113–H170": 65, "H170–H169–Ti100": 82, "N143–Ti100–H169": 123, "O113–Ti100–H169": 63}, "imaginary_wavenumber_per_cm": 602, "bonded_neighbours_Å": {"Ti100": "H169 1.83, H170 2.00, O89 1.87, O11 1.88, O71 1.93, O113 2.18, O50 2.20, N143 2.56", "O113": "H170 1.12, Si133 1.64, Ti100 2.18", "N143": "C144 1.46, C142 1.47, Si133 1.77, Ti100 2.56", "H169": "Ti100 1.83", "H170": "O113 1.12, Ti100 2.00"}, "bader_charges_e": {"Ti100": 2.26, "O113": -1.44, "N143": -1.49, "H169": -0.39, "H170": 0.5}, "gap_eV": {"r²SCAN+rVV10": 1.35, "HSE06-D3(BJ)": 2.45}, "dipole_e_Å": 1.12}, {"state": "the path's end", "is": "a minimum", "energy_eV": 1.5, "lengths_Å": {"H170–O113": 0.96, "H169–Ti100": 1.72, "H169–H170": 2.03, "N143–Ti100": 2.88, "O113–Ti100": 2.17}, "bonded_neighbours_Å": {"Ti100": "H169 1.72, O11 1.87, O89 1.87, O71 1.93, O113 2.17, O50 2.26", "O113": "H170 0.96, Si133 1.69, Ti100 2.17", "N143": "C144 1.46, C142 1.46, Si133 1.73", "H169": "Ti100 1.72", "H170": "O113 0.96"}, "bader_charges_e": {"Ti100": 2.22, "O113": -1.43, "N143": -1.54, "H169": -0.41, "H170": 0.62}, "gap_eV": {"r²SCAN+rVV10": 1.5, "HSE06-D3(BJ)": 2.62}, "dipole_e_Å": 1.32, "other_bonds_since_the_reactants": "O11–Ti79 formed"}, {"state": "the surface after the step", "is": "a minimum", "lengths_Å": {"H169–Ti100": 1.71}, "bonded_neighbours_Å": {"Ti100": "H169 1.71, O11 1.77, O89 1.86, O71 1.90, O50 2.15", "H169": "Ti100 1.71"}, "bader_charges_e": {"Ti100": 2.21, "H169": -0.46}, "gap_eV": {"r²SCAN+rVV10": 0.98, "HSE06-D3(BJ)": 2.1}, "band_edges_from_the_vacuum_eV": {"r²SCAN+rVV10": {"highest_filled": -5.12, "lowest_empty": -4.13}, "HSE06-D3(BJ)": {"highest_filled": -5.78, "lowest_empty": -3.69}}, "dipole_e_Å": 0.68}, {"state": "the leaving gas", "is": "a molecule of SiC₄H₁₃NO", "lengths_Å": {"H170–O113": 0.96}, "bonded_neighbours_Å": {"O113": "H170 0.96, Si133 1.65", "N143": "C144 1.45, C142 1.45, Si133 1.72", "H170": "O113 0.96"}, "bader_charges_e": {"O113": -1.43, "N143": -1.53, "H170": 0.58}, "homo_lumo_gap_eV": {"r²SCAN+rVV10": 4.88, "HSE06-D3(BJ)": 5.27}}], "vibrations_at_its_top": {"method": "r²SCAN+rVV10, harmonic, with imaginary wavenumbers written as negative", "moving_atoms": "C4H14NO2SiTi", "zero_point_energy_less_the_reactants_eV": 0.11, "wavenumbers_per_cm": [3159, 3137, 3120, 3119, 3100, 3094, 3070, 3066, 3025, 3019, 2989, 2971, 1890, 1647, 1505, 1487, 1484, 1470, 1456, 1450, 1446, 1438, 1433, 1430, 1284, 1278, 1272, 1171, 1169, 1159, 1117, 1114, 1066, 972, 891, 835, 804, 791, 728, 707, 692, 675, 613, 601, 463, 435, 422, 369, 359, 349, 337, 328, 292, 268, 239, 234, 212, 202, 191, 174, 153, 128, 120, 99, 93, 76, 52, 46, -606]}, "positions_Å": {"the saddle": "Ti100 -0.41 8.28 15.39; O113 -0.89 8.73 17.47; Si133 0.13 7.76 18.32; C134 -0.82 7.02 19.73; H135 -1.78 6.62 19.41; H136 -0.25 6.22 20.22; H137 -1.01 7.79 20.48; C138 1.63 8.64 18.96; H139 2.31 9.02 18.19; H140 2.22 7.97 19.59; H141 1.32 9.48 19.58; C142 -0.26 5.33 17.13; N143 0.52 6.58 17.06; C144 1.93 6.25 16.83; H145 -1.31 5.53 17.30; H146 0.13 4.69 17.94; H147 -0.16 4.78 16.19; H148 2.04 5.71 15.89; H149 2.33 5.61 17.63; H150 2.51 7.16 16.78; H169 -0.71 10.03 15.81; H170 -0.77 9.63 16.81", "the surface after the step": "O11 -1.18 9.18 13.99; O50 0.54 6.84 13.87; O71 -1.66 6.86 15.55; O89 1.35 8.88 15.42; Ti100 -0.37 8.22 15.24; H169 -0.78 8.92 16.75"}}, {"sort": "the group's removal with the co-reactant", "equation": "C₄H₁₂NSi* + H₂ → C₄H₁₃NSi + H*", "reacting_bonds": {"where_the_path's_search_began": "with its hydrogen going to an O atom bonded to one Si and one Ti, for the first molecule that was tried", "bonds_to_form": ["Si133–H169", "H170–O113"], "bonds_to_break": ["H169–H170", "Si133–O113"], "bonds_free_to_break_or_stay": ["N143–Ti100"]}, "outcome": "One saddle was found on the path.", "doubts": ["Some of these results are doubtful; see the notes after them."], "values": [{"quantity": "barrier, from the bound molecule to the highest saddle", "eV": {"r²SCAN+rVV10": 2.09, "HSE06-D3(BJ)": 2.07, "optB88-vdW": 2.18, "rev-vdW-DF2": 2.06}, "agreement": "The slab's 4 methods with dispersion span 0.12 eV, or 6% of r²SCAN+rVV10's value."}, {"quantity": "energy of the highest saddle, from the reactants apart", "eV": {"r²SCAN+rVV10": 2.02, "HSE06-D3(BJ)": 1.98, "optB88-vdW": 2.09, "rev-vdW-DF2": 2.02}, "agreement": "The slab's 4 methods with dispersion agree on the sign, and span 0.11 eV, or 5% of r²SCAN+rVV10's value."}, {"quantity": "reaction energy with all the products on the surface, from the reactants apart", "eV": {"r²SCAN+rVV10": 0.81, "HSE06-D3(BJ)": 0.79, "optB88-vdW": 0.87, "rev-vdW-DF2": 0.87}, "agreement": "The slab's 4 methods with dispersion agree on the sign, and span 0.08 eV, or 10% of r²SCAN+rVV10's value."}, {"quantity": "reaction energy with the by-product in the gas, from the reactants apart", "eV": {"r²SCAN+rVV10": 2.08, "HSE06-D3(BJ)": 2.12, "optB88-vdW": 2.25, "rev-vdW-DF2": 1.92}, "agreement": "The slab's 4 methods with dispersion agree on the sign, and span 0.33 eV, or 16% of r²SCAN+rVV10's value."}, {"quantity": "desorption energy of the by-product, which includes the surface's relaxation afterwards, with no barrier searched for", "eV": {"r²SCAN+rVV10": 1.28, "HSE06-D3(BJ)": 1.33, "optB88-vdW": 1.37, "rev-vdW-DF2": 1.05}, "agreement": "The slab's 4 methods with dispersion agree on the sign, and span 0.32 eV, or 25% of r²SCAN+rVV10's value."}], "notes": ["Where two minima follow each other on the path, the saddle between them wasn't located. They can differ in conformation or in bonding."], "states": [{"state": "the saddle", "is": "a saddle", "energy_eV": 2.02, "lengths_Å": {"Si133–H169": 1.77, "H170–O113": 1.08, "H169–H170": 1.23, "Si133–O113": 1.75, "N143–Ti100": 2.29}, "angles_deg": {"H170–H169–Si133": 76, "O113–Si133–H169": 73, "H169–H170–O113": 130, "Si133–O113–H170": 81}, "imaginary_wavenumber_per_cm": 986, "bonded_neighbours_Å": {"Ti100": "O11 1.85, O89 1.87, O71 1.92, O113 1.93, O50 2.11, N143 2.29", "O113": "H170 1.08, Si133 1.75, Ti100 1.93", "Si133": "O113 1.75, H169 1.77, H170 1.90, C134 1.87, C138 1.87, N143 1.93", "N143": "C144 1.47, C142 1.47, Si133 1.93, Ti100 2.29", "H169": "Si133 1.77", "H170": "O113 1.08, Si133 1.90"}, "bader_charges_e": {"Ti100": 2.35, "O113": -1.4, "Si133": 3.0, "N143": -1.39, "H169": -0.59, "H170": 0.54}, "gap_eV": {"r²SCAN+rVV10": 1.16, "HSE06-D3(BJ)": 2.24}, "dipole_e_Å": 0.81}, {"state": "the path's end", "is": "a minimum", "energy_eV": 0.81, "lengths_Å": {"Si133–H169": 1.48, "H170–O113": 0.96, "H169–H170": 2.56, "Si133–O113": 2.98, "N143–Ti100": 2.4}, "bonded_neighbours_Å": {"Ti100": "O113 1.82, O89 1.88, O11 1.88, O71 1.93, O50 2.23, N143 2.40", "O113": "H170 0.96, Ti100 1.82", "Si133": "H169 1.48, N143 1.80, C138 1.86, C134 1.87", "N143": "C144 1.48, C142 1.48, Si133 1.80, Ti100 2.40", "H169": "Si133 1.48", "H170": "O113 0.96"}, "bader_charges_e": {"Ti100": 2.35, "O113": -1.14, "Si133": 2.95, "N143": -1.46, "H169": -0.7, "H170": 0.59}, "gap_eV": {"r²SCAN+rVV10": 1.41, "HSE06-D3(BJ)": 2.53}, "dipole_e_Å": 1.11}, {"state": "the surface after the step", "is": "a minimum", "lengths_Å": {"H170–O113": 0.96}, "bonded_neighbours_Å": {"Ti100": "O11 1.80, O113 1.82, O89 1.86, O71 1.92, O50 2.17", "O113": "H170 0.96, Ti100 1.82", "H170": "O113 0.96"}, "bader_charges_e": {"Ti100": 2.33, "O113": -1.14, "H170": 0.59}, "gap_eV": {"r²SCAN+rVV10": 1.16, "HSE06-D3(BJ)": 2.26}, "band_edges_from_the_vacuum_eV": {"r²SCAN+rVV10": {"highest_filled": -5.13, "lowest_empty": -3.97}, "HSE06-D3(BJ)": {"highest_filled": -5.8, "lowest_empty": -3.54}}, "dipole_e_Å": 0.81}], "notes_on_the_results": {"doubts": ["Si133–O113 parted between intermediate 1 and the path's end, where no saddle was located, so the saddles given are those of other parts of the step."]}}], "rates": {"about": "Rates are by transition-state theory, from each named method's energies on r²SCAN+rVV10's structures, with a value for each temperature. The spread is the range of the methods' logarithms. rev-vdW-DF2 and optB88-vdW are close kin, so their agreement shows little. Gases are ideal, with their translation, rigid rotation, symmetry number and spin. Calculated vibrations are r²SCAN+rVV10's harmonic ones, of the whole molecule and of the surface's light atoms that it engages. A small imaginary one counts as real, and any under 50 cm⁻¹ is raised to that. Estimated vibrations come from a rule of ours, which turns a gas's rigid motions into soft vibrations and is fitted to calculated ones, so their prefactors are only typical ones. On 919 calculated states, most of them outside that fit, it misses the free energy's thermal part by 12% on average (about 13-fold in a rate at 280 °C), and by far more with bulky ligands, so it's shifted to match a like calculated state where there is one. Every site is taken to cover 0.2 nm², to match the calculated one, to ignore its neighbours and to trap each molecule that strikes it while it's empty. Desorption follows from that by detailed balance. “At once” marks a constant over kT/h, about 10¹³ s⁻¹, where this theory fails and no spread is given. A reaction's rate is how fast an unreacted site is converted for good, if that were its only reaction. A layer's group that leaves as a molecule counts as lost only once it's in the gas. The rate includes the wait for a molecule, so it can't exceed the collisions, and methods that all reach that limit may still differ on the barrier. Tunnelling, other conformers and a weakly bound molecule's free gliding are left out, so the spread isn't the whole error. These are single steps on an ideal face, and not rates of growth.", "celsius": [150, 250, 350, 450], "gas_pressure_Pa": 10, "log10_collisions_with_a_site_per_second": [5.3, 5.2, 5.2, 5.1], "the_whole_molecule": {"vibrations": "calculated", "entropy_of_adsorption_J_per_mol_K_at_250_C_and_1_bar": -89, "desorption": {"log10_rate_constant_per_second": {"r²SCAN+rVV10": ["at once", "at once", "at once", "at once"], "rev-vdW-DF2": ["at once", "at once", "at once", "at once"], "optB88-vdW": ["at once", "at once", "at once", "at once"], "HSE06-D3(BJ)": ["at once", "at once", "at once", "at once"]}}, "log10_share_of_sites_taken_if_it_did_not_react": {"r²SCAN+rVV10": [-8.6, -8.6, -8.6, -8.6], "rev-vdW-DF2": [-9.0, -8.9, -8.9, -8.8], "optB88-vdW": [-8.5, -8.5, -8.5, -8.5], "HSE06-D3(BJ)": [-8.5, -8.5, -8.5, -8.5], "spread": [0.5, 0.4, 0.4, 0.3]}}, "reactions": [{"equation": "C₄H₁₂NOSi* + H₂ → C₄H₁₃NOSi + H*", "vibrations": "calculated", "over_its_transition_state_from_the_bound_molecule": {"log10_prefactor_per_second_at_250_C": 11.5, "arrhenius_activation_energy_eV_at_250_C": {"r²SCAN+rVV10": 1.68, "rev-vdW-DF2": 1.69, "optB88-vdW": 1.79, "HSE06-D3(BJ)": 1.71}, "log10_rate_constant_per_second": {"r²SCAN+rVV10": [-8.6, -4.7, -2.1, -0.3], "rev-vdW-DF2": [-8.7, -4.9, -2.2, -0.4], "optB88-vdW": [-9.8, -5.7, -3.0, -1.0], "HSE06-D3(BJ)": [-8.9, -5.0, -2.4, -0.5], "spread": [1.2, 1.0, 0.9, 0.7]}}, "log10_reverse_rate_constant_per_second": {"r²SCAN+rVV10": [11.9, 12.0, 12.0, 12.1], "rev-vdW-DF2": [12.1, 12.1, 12.2, 12.2], "optB88-vdW": [11.7, 11.8, 11.9, 12.0], "HSE06-D3(BJ)": [10.7, 11.0, 11.2, 11.4], "spread": [1.4, 1.1, 1.0, 0.8]}, "desorption_of_its_by_product": {"log10_prefactor_per_second_at_250_C": 18.7, "arrhenius_activation_energy_eV_at_250_C": {"r²SCAN+rVV10": 0.93, "rev-vdW-DF2": 0.7, "optB88-vdW": 1.03, "HSE06-D3(BJ)": 0.98}, "log10_rate_constant_per_second": {"r²SCAN+rVV10": [7.6, 9.7, 11.2, 12.2], "rev-vdW-DF2": [10.3, 11.9, 13.0, "at once"], "optB88-vdW": [6.4, 8.8, 10.4, 11.5], "HSE06-D3(BJ)": [7.1, 9.3, 10.8, 11.9], "spread": [3.9, 3.1, 2.6, null]}}, "log10_chance_that_a_colliding_molecule_reacts_before_it_leaves": {"r²SCAN+rVV10": [-26.7, -20.8, -16.8, -14.3], "rev-vdW-DF2": [-24.7, -19.4, -16.4, -14.4], "optB88-vdW": [-28.8, -22.5, -18.2, -15.3], "HSE06-D3(BJ)": [-26.2, -20.4, -16.6, -14.2], "spread": [4.1, 3.1, 1.8, 1.1]}, "log10_rate_per_site_per_second_if_it_were_the_only_reaction": {"r²SCAN+rVV10": [-21.5, -15.6, -11.7, -9.1], "rev-vdW-DF2": [-19.5, -14.2, -11.2, -9.2], "optB88-vdW": [-23.6, -17.3, -13.1, -10.1], "HSE06-D3(BJ)": [-21.0, -15.2, -11.4, -9.1], "spread": [4.1, 3.1, 1.9, 1.0]}}, {"equation": "C₄H₁₂NSi* + H₂ → C₄H₁₃NSi + H*", "vibrations": "calculated and estimated", "over_its_transition_state_from_the_bound_molecule": {"log10_prefactor_per_second_at_250_C": 10.6, "log10_rate_constant_per_second": {"r²SCAN+rVV10": [-13.9, -9.2, -6.0, -3.8], "rev-vdW-DF2": [-13.5, -8.9, -5.8, -3.5], "optB88-vdW": [-14.9, -10.0, -6.7, -4.3], "HSE06-D3(BJ)": [-13.6, -9.0, -5.9, -3.6], "spread": [1.4, 1.1, 0.9, 0.8]}}, "log10_rate_per_site_per_second_if_it_were_the_only_reaction": {"r²SCAN+rVV10": [-22.5, -17.8, -14.7, -12.4], "rev-vdW-DF2": [-22.5, -17.9, -14.7, -12.4], "optB88-vdW": [-23.4, -18.5, -15.3, -12.9], "HSE06-D3(BJ)": [-22.1, -17.5, -14.4, -12.1], "spread": [1.3, 1.0, 0.9, 0.8]}}]}, "notes_on_the_results": {"doubts": ["This is one patch of 1.5 nm² of one glass, whose sites differ from each other and from other patches'. It has a hollow about 5 Å deep. In r²SCAN+rVV10 its three water molecules gain 1.35, 1.05 and 0.44 eV in turn, so the last is too weakly bound to stay even in moist air, and the second would probably desorb in a hot, dry reactor.", "The layer is crowded, in that its weakest molecule gains 0.3 eV less than a lone one in r²SCAN+rVV10. Any one molecule's loss can relieve that, so a fast loss may only thin the layer."]}, "run_times": ["r²SCAN+rVV10 relaxation, with the learned potential PET-MAD choosing the steps, 9 runs (150 to 170 atoms): 78 to 191 s each on 16 vCPUs (AMD EPYC).", "r²SCAN+rVV10 single point, with a search for lower electronic states, 16 runs (150 to 170 atoms): 142 to 246 s each on 16 vCPUs (AMD EPYC).", "r²SCAN+rVV10 relaxation of a molecule in the DFT code, with the learned potential PET-MAD choosing the steps, 3 runs (2 to 20 atoms): 13 to 64 s each on 8 vCPUs (AMD EPYC).", "r²SCAN+rVV10 single point of a molecule in the DFT code, with a search for lower electronic states, 3 runs (2 to 20 atoms): 18 to 77 s each on 8 vCPUs (AMD EPYC, Intel Xeon).", "search for the step's paths with the learned potential PET-MAD and D3(BJ), 2 runs (170 atoms): 5,455 to 6,284 s each on 32 vCPUs (AMD EPYC).", "r²SCAN+rVV10 search for saddles and their ends in the DFT code, with the learned potential PET-MAD choosing the steps, 2 runs (170 atoms): 1,103 to 1,542 s each on 16 vCPUs (AMD EPYC).", "anneals by molecular dynamics, and relaxations with a learned potential, and not DFT, 2 runs (150 to 151 atoms): 53 to 67 s each on one shared H100.", "rev-vdW-DF2 single point of a molecule in the DFT code, with a search for lower electronic states, 3 runs (2 to 20 atoms): 10 to 70 s each on 8 vCPUs (AMD EPYC, Intel Xeon).", "optB88-vdW single point of a molecule in the DFT code, with a search for lower electronic states, 3 runs (2 to 20 atoms): 10 to 48 s each on 8 vCPUs (AMD EPYC).", "HSE06-D3(BJ) single point of a molecule in the DFT code, with a search for lower electronic states, 2 runs (2 to 19 atoms): 9 to 69 s each on 8 vCPUs (AMD EPYC, Intel Xeon).", "HSE06-D3(BJ) single point of a molecule in the DFT code, with a search for lower electronic states (20 atoms): 13 s on one H200.", "rev-vdW-DF2 single point, with a search for lower electronic states (168 atoms): 85 s on 16 vCPUs (AMD EPYC).", "optB88-vdW single point, with a search for lower electronic states (168 atoms): 80 s on 16 vCPUs (AMD EPYC).", "HSE06-D3(BJ) single point, with a search for lower electronic states (168 atoms): 29 s on one H200.", "rev-vdW-DF2 single points on 4 structures in the DFT code, with a search for lower electronic states, 2 runs (170 atoms): 338 to 462 s each on 16 vCPUs (AMD EPYC).", "optB88-vdW single points on 4 structures in the DFT code, with a search for lower electronic states, 2 runs (170 atoms): 297 s each on 16 vCPUs (AMD EPYC).", "HSE06-D3(BJ) single points on 4 structures in the DFT code, with a search for lower electronic states, 2 runs (170 atoms): 91 to 108 s each on one H200.", "r²SCAN+rVV10 force constants by finite differences in the DFT code, 12 runs (150 to 170 atoms): 127 to 1,846 s each on 16 vCPUs (AMD EPYC).", "r²SCAN+rVV10 force constants by finite differences in the DFT code, 2 runs (2 to 20 atoms): 25 to 1,268 s each on 8 vCPUs (AMD EPYC, Intel Xeon)."]}